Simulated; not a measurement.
{"formula": "ZnVF6", "space_group": "C2/m", "property": "Bader charges", "method": {"name": "r²SCAN+U (U = 1 eV on V), with Bader's analysis of the density", "program": "our DFT code", "known_error": "In our tests on over 100 crystals, our DFT code's and VASP's mean charges of an element differed by 0.01 e in the median, and by about 0.3 e at most, in perchlorates, where our DFT code's match a calculation with all the electrons."}, "notes": ["A Bader charge is not an oxidation state: in a salt it's usually smaller, and in an alloy it also counts how the atoms share the space.", "Our own script averages the atoms' charges, and gives any maximum of the density on a bond between two like atoms of a non-metal or metalloid to those atoms.", "The remaining notes are on the crystal's structure and ground state.", "In our tests on five chlorides and bromides, the gap in r²SCAN with a U was up to 1.5 eV too narrow. We have tested no fluoride, whose gap may be several eV too narrow.", "r²SCAN+U can choose the wrong magnetic order, or give one to a crystal that really has none.", "A U can give moments to a compound with one d electron that really has none, as it does the metal SrVO₃, and VO₂, whose ions really pair."], "caution": "The crystal's structure or ground state is in some doubt; see the notes after the results.", "structure": {"cell": {"a": 8.975, "b": 5.497, "c": 5.164, "beta": 124.89}, "sites": [["Zn", "2a", 0, 0, 0], ["V", "2d", 0, 0.5, 0.5], ["F", "4i", 0.2592, 0, 0.1456], ["F", "8j", 0.0549, 0.2604, 0.3198]], "relaxed_in": "r²SCAN+U (U = 1 eV on V)", "starting_structure": "a calculated one from the Alexandria database"}, "values": {"mean_charges_e": {"Zn": 1.59, "V": 2.47, "F": -0.68}, "mean_basin_volumes_Å3": {"Zn": 8.4, "V": 6.5, "F": 14.5}}, "ground_state": {"method": "r²SCAN+U", "program": "our DFT code", "energy_above_hull_meV_per_atom": 5, "magnetic_order": "ferromagnetic", "kind_of_order_is_decided_in_this_method": false}, "notes_on_the_results": {"notes": ["The basins leave out 3% of the cell, where the density is under 0.001 electrons per bohr³.", "The remaining notes are on the crystal's structure and ground state.", "The crystal lies 5 meV per atom above another structure of this formula, one from the Materials Project in space group P-1.", "The magnetic order is undecided, since the lowest states are too close to rank with confidence."]}, "run_times": {"this_property": ["Our DFT code, r²SCAN+U single point with Bader charges (8 atoms, 384 k-points, spin-polarised): 19 s on 16 vCPUs (AMD EPYC)."]}}